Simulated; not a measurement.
{"formula": "CuFeIBr3", "space_group": "P1", "property": "refractive index and optical absorption", "method": {"name": "r²SCAN+U+rVV10 by independent particles, moved to HSE06's gap, without excitons, local fields, phonons or spin–orbit coupling", "program": "dft", "known_error": "We have no test on magnets, and in our tests on 54 other crystals with direct gaps over 1.2 eV, it missed the refractive index measured below the gap by 3% on average."}, "notes": ["In a magnet one shift for all transitions is crude, and those within an ion's own shell, which colour many such crystals, are missing. If p, d or f levels of I form a band edge, spin–orbit coupling mixes them, which can brighten a weak or forbidden transition, though not one that parity forbids.", "Spin–orbit coupling, which is left out, narrows the band gap by an estimated 0.06 eV, and may move the onsets by as much.", "The onsets share the error of HSE06's gap. In our tests on 44 magnetic insulators of 3d metals, HSE06 missed the measured gap, mostly an edge of absorption, by 0.7 eV on average, and was usually too wide.", "The remaining notes are on the crystal's structure and ground state.", "r²SCAN binds monovalent Cu in halides too weakly against divalent Cu and the metal, by 0.3 to 0.5 eV for each Cu atom in our tests against measurement. So it makes the real CuCl, CuBr and CuI unstable, and halides with less Cu too stable.", "In our tests on five chlorides and bromides, the gap in r²SCAN with a U was up to 1.5 eV too narrow.", "r²SCAN+U+rVV10 can choose the wrong magnetic order, or give one to a crystal that really has none."], "values": {"refractive_index_at_long_wavelengths": 2.3, "electronic_permittivity": 5.3, "refractive_index_at_589_nm": 3.58, "refractive_index_at_589_nm_by_polarisation": {"at 25° from b": 3.32, "at 29° from a": 3.4, "at 60° from c": 4.0}, "birefringence_at_long_wavelengths": 0.167, "birefringence_at_589_nm": 0.684, "abbe_number": null, "onset_of_direct_absorption_at_1_per_μm_eV": 2.0, "onset_above_band_gap_eV": 0.02, "onset_of_direct_absorption_at_10_per_μm_eV": 2.09, "direct_absorption_at_589_nm_per_μm": 12, "efficiency_of_an_ideal_solar_cell_0.5_μm_thick_by_direct_absorption_percent": 22.3}, "structure": {"cell": {"a": 5.706, "b": 5.759, "c": 6.714, "alpha": 114, "beta": 114.86, "gamma": 90.42}, "sites": [["Cu", "1a", 0, 0, 0], ["Fe", "1a", 0.7373, 0.2306, 0.488], ["I", "1a", 0.1374, 0.6139, 0.7467], ["Br", "1a", 0.379, 0.362, 0.2443], ["Br", "1a", 0.625, 0.1221, 0.7471], ["Br", "1a", 0.8666, 0.8759, 0.2482]], "relaxed_in": "r²SCAN+U+rVV10 (U = 2.5 eV on Fe)", "starting_structure": "a calculated one from the Open Quantum Materials Database"}, "ground_state": {"method": "r²SCAN+U+rVV10", "program": "dft", "energy_above_hull_meV_per_atom": 91, "magnetic_order": "antiferromagnetic"}, "notes_on_the_results": {"notes": ["Every transition is moved up by 0.94 eV, which makes the least direct gap 2.00 eV, as in HSE06. The band gap in HSE06 is 1.98 eV, and without phonons nothing is absorbed between the two.", "The transition across r²SCAN+U+rVV10's least direct gap is weak: its Kane energy 2|p|²/m is 0.06 eV, as a mean over polarisations. That is summed over the 2 transitions within about 0.03 eV of the lowest. No transition at that point up to 3.0 eV higher has a mean Kane energy of 1 eV. But absorption is strong just above that gap, so the transition across the least direct gap doesn't describe the edge.", "Up to 9 eV, the mean ε₂, smoothed by 0.1 eV, has peaks of 9.4 at 2.3 eV and 1.7 at 4.4 eV.", "Light of 589 nm lies above the direct gap, so the index there is the real part of a complex one, which we haven't tested and which can change fast with the wavelength. The mean index doesn't rise from 656 nm to 486, where it is 2.91 and 2.14, so it has no Abbe number.", "Sunlight (AM1.5G) offers 15.1 mA/cm² above the band gap of 1.98 eV, of which a film 500 nm thick on a mirror, with no reflection at its front, absorbs 14.5. With only the radiative loss of a perfect absorber with that gap, a film's efficiency would be 22.3%."]}, "run_times": {"this_property": ["HSE06 single point with band energies (12 atoms, 18 k-points, bands at 8 k-points, spin-polarised): 70 s on 16 vCPUs (Intel Xeon).", "r²SCAN+U+rVV10 single point with independent-particle optics (12 atoms, 120 k-points, 60-point k-mesh for the optics, 146 bands, k·p interpolation between the k-points, spin-polarised): 2.2 min on 16 vCPUs (Intel Xeon).", "r²SCAN+U+rVV10 single point with independent-particle optics (12 atoms, 120 k-points, 1 k-point for the optics, 30 empty bands, spin-polarised): 2.9 min on 16 vCPUs (Intel Xeon).", "Together these used 1.7 vCPU-hours."]}}